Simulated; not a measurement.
{"formula": "Cs2CoPdO4", "space_group": "C2/m", "property": "refractive index and optical absorption", "method": {"name": "r²SCAN+U+rVV10 by independent particles, moved to HSE06's gap, without excitons, local fields, phonons or spin–orbit coupling", "program": "dft", "known_error": "We have no test on magnets, and in our tests on 54 other crystals with direct gaps over 1.2 eV, it missed the refractive index measured below the gap by 3% on average."}, "notes": ["The onsets share the error of HSE06's gap. In our tests on 44 magnetic insulators of 3d metals, HSE06 missed the measured gap, mostly an edge of absorption, by 0.7 eV on average, and was usually too wide.", "The remaining notes are on the crystal's structure and ground state.", "In our tests on oxides, the gap in r²SCAN with a U missed measured ones by 0.5 eV on average, and was about as often too wide as too narrow.", "r²SCAN+U+rVV10 can choose the wrong magnetic order, or give one to a crystal that really has none.", "With a U, an order of the d orbitals can distort a crystal far more than it really does."], "caution": "Some of these results are doubtful; see the notes after them.", "structure": {"cell": {"a": 7.475, "b": 12.473, "c": 4.978, "beta": 130.33}, "sites": [["Cs", "4g", 0, 0.3131, 0], ["Co", "2a", 0, 0, 0], ["Pd", "2d", 0, 0.5, 0.5], ["O", "8j", 0.2262, 0.0994, 0.2408]], "relaxed_in": "r²SCAN+U+rVV10 (U = 2.3 eV on Co)", "starting_structure": "a calculated one from the Alexandria database"}, "values": {"refractive_index_at_long_wavelengths": 2.09, "electronic_permittivity": 4.37, "refractive_index_at_589_nm": 2.7, "refractive_index_at_589_nm_by_polarisation": {"along c": 1.69, "along b": 2.16, "perpendicular to the bc plane": 3.78}, "birefringence_at_long_wavelengths": 0.881, "birefringence_at_589_nm": 2.085, "abbe_number": null, "onset_of_direct_absorption_at_1_per_μm_eV": 2.32, "onset_above_band_gap_eV": 0.06, "onset_of_direct_absorption_at_10_per_μm_eV": 2.32, "direct_absorption_at_589_nm_per_μm": 0, "efficiency_of_an_ideal_solar_cell_0.5_μm_thick_by_direct_absorption_percent": 14.7}, "ground_state": {"method": "r²SCAN+U+rVV10", "program": "dft", "energy_above_hull_meV_per_atom": 93, "magnetic_order": "antiferromagnetic"}, "notes_on_the_results": {"notes": ["Every transition is moved up by 1.52 eV, which makes the least direct gap 2.32 eV, as in HSE06. The band gap in HSE06 is 2.26 eV, and without phonons nothing is absorbed between the two.", "The transition across r²SCAN+U+rVV10's least direct gap is weak: its Kane energy 2|p|²/m is 0.30 eV, as a mean over polarisations. No transition at that point up to 3.0 eV higher has a mean Kane energy of 1 eV. But absorption is strong just above that gap, so the transition across the least direct gap doesn't describe the edge.", "The polarisations' onsets lie close together: their spread, from where one reaches 1 per μm to where all do, is 0.03 eV.", "Up to 9 eV, the mean ε₂, smoothed by 0.1 eV, has 5 peaks, of which the lowest in energy and the most prominent are 8.9 at 2.4 eV, 3.8 at 3.9 eV, 4.6 at 5.7 eV and 5.0 at 6.8 eV.", "The mean index doesn't rise from 656 nm to 486, where it is 2.42 and 1.24, so it has no Abbe number.", "Sunlight (AM1.5G) offers 9.7 mA/cm² above the band gap of 2.26 eV, of which a film 500 nm thick on a mirror, with no reflection at its front, absorbs 8.2 by direct transitions. With only the radiative loss of a perfect absorber with that gap, a film's efficiency would be 14.7%. That is as uncertain as the absorption near the edge.", "The shift exceeds the gap that it corrects, so the strength of the absorption near the edge is uncertain. Where that absorption is strong, the index is uncertain too, even at long wavelengths. In a magnet one shift for all transitions is crude, and those within an ion's own shell, which colour many such crystals, are missing.", "The remaining notes are on the crystal's structure and ground state.", "The crystal's relaxation began in space group Fddd with 16 atoms in the primitive cell, and didn't keep that symmetry."]}, "run_times": {"this_property": ["HSE06 single point with band energies (16 atoms, 3×3×3 k-mesh, bands at 8 k-points, spin-polarised): 79 s on 16 vCPUs (Intel Xeon).", "r²SCAN+U+rVV10 single point with independent-particle optics (16 atoms, 5×5×5 k-mesh, 164 bands, k·p interpolation between the k-points, spin-polarised): 2.7 min on 16 vCPUs (Intel Xeon).", "r²SCAN+U+rVV10 single point with independent-particle optics (16 atoms, 5×5×5 k-mesh, 1 k-point for the optics, 44 empty bands, spin-polarised): 1.8 min on 16 vCPUs (Intel Xeon).", "Together these used 93 vCPU-minutes."]}}